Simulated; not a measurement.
{"material": "amorphous B₀.₉P₀.₁O₁.₆ on Ge₇Sn", "family": "amorphous insulators on silicon, germanium and other cubic channels", "design": {"channel": "Ge7Sn", "host": "B", "guest": "P", "share": 0.1, "nitrogen": 0}, "what": "one periodic stack of amorphous B₀.₉P₀.₁O₁.₆ and Ge₇Sn(001), with two interfaces", "formula": "Sn12B56Ge76O115P6", "method": "A stack is periodic, with two abrupt interfaces on Ge₇Sn(001), and has no native oxide, interlayer, hydrogen or fixed charge. The insulator has just enough extra anions to take the electrons of the faces' cut bonds. The channel is an unstrained, ordered cell of eight atoms, and not a random alloy. The insulator was melted and quenched between the faces by the learned potential PET-MAD, with every mass set to 25 u, under restraints that keep the channel whole, its back bonds free of anions, the anions apart and the film unpolarised. Then r²SCAN relaxed it for up to about eight steps at one k-point, with the channel's inner planes held, and lined up the two sides by the potentials at their atoms. The insulator's edges are medians over 5 cells of the glass alone, which PET-MAD quenched and r²SCAN relaxed. They are from PBE0 with 1/ε∞ of exact exchange, in one snapshot of PET-MAD's zero-point and 300 K vibrations. The channel's edges are HSE06's at r²SCAN's lattice, with the valence edge raised as spin–orbit coupling raises r²SCAN's. The code is our DFT code, but for the channel's lattice and spin–orbit shift and the glass's ε∞, which are VASP's.", "check_against_measurements": {"summary": "This method failed its check, against internal photoemission from one group on 12 channels and photoemission from seven groups on silicon. Between channels, a change in the insulator's conduction edge over the channel's valence edge was 0.68 eV off (root mean square), where 0.5 was allowed and predicting no change gives 0.70. A change of insulator was 0.69 eV off for electrons, against 0.64, and 0.87 for holes, against 0.92. Without silica, both were about twice as far off as predicting no change. Against internal photoemission, the conduction edges of insulators other than silica lay 0.5 eV too low on silicon, on average, and 0.5 eV too high on germanium. Barriers for holes were 0.7 eV too high on average, and Al₂O₃'s and HfO₂'s on silicon 0.9 to 2.3 eV too high. Nine of the alloy channels weren't compared, SiGe among them. The channel's gap, which the barrier for electrons subtracts, is unchecked, as are the density, the permittivity and the bonds.", "properties": {}}, "caveats": ["The potential feels no long-range field, and it sets where the ions near the interface end up, and so the interface's dipole. Melting eight pairs again in r²SCAN moved their mean barriers by up to 0.7 eV, and the standard errors leave that out.", "A stack has a gap if r²SCAN gives it over 0.3 eV at its one k-point. The others are averaged in, and the mean is unsound if they are the majority.", "By our own rule, a cell is partly crystallised if its cations' strongest Bragg peak is over half a perfect crystal's. Glassy ones have 0.15 to 0.4 of it, and some lie between.", "The hybrid's gaps of these glasses can miss those of real films by about 2 eV either way. Silica's is 9.9 eV against a measured 8.9 (Afanas'ev and Stesmans, 2000)."], "caution": "Some of these results are doubtful; see the notes after them.", "this_stack": {"electron_barrier_ev": 3.168, "hole_barrier_ev": 7.327, "r2scan_gap_at_one_k_point_ev": 0.52}, "mean_of_all_stacks": {"electron_barrier_ev": 4.741, "hole_barrier_ev": 5.752, "percent_with_a_gap": 70.0}, "partly_crystallised": false, "strongest_bragg_peak_of_the_cations": 0.154, "mean_atom_of_the_channel_faces": {"bonds_to_insulator_anions": 2.188, "bonds_to_insulator_cations": 0.0, "bonds_along_the_face": 0.0, "share_with_under_four_bonds": 0.062}, "largest_force_left_ev_angstrom": 0.537, "quench_ps": 14.1, "structure_from_learned_potential": {"lattice_angstrom": [[11.592, 0.0, 0.0], [0.0, 11.592, 0.0], [0.0, 0.0, 33.863]], "sites_fractional": [["Ge", 0.0405, 0.0085, 0.4481], ["Ge", 0.2129, 0.23, 0.4284], ["Ge", 0.9735, 0.4406, 0.432], ["Ge", 0.2402, 0.7431, 0.4358], ["Ge", 0.5497, 0.9852, 0.4263], ["Ge", 0.7433, 0.2631, 0.4167], ["Ge", 0.5237, 0.4856, 0.4311], ["Ge", 0.7196, 0.7267, 0.4207], ["Ge", 0.1207, 0.3674, 0.3838], ["Sn", 0.3864, 0.1261, 0.3917], ["Ge", 0.1291, 0.877, 0.3915], ["Sn", 0.3811, 0.6189, 0.3925], ["Ge", 0.6239, 0.3856, 0.3769], ["Sn", 0.8848, 0.1024, 0.3897], ["Ge", 0.634, 0.8663, 0.3755], ["Sn", 0.8931, 0.6182, 0.3913], ["Ge", 0.9958, 0.2456, 0.3423], ["Ge", 0.2521, 0.9978, 0.3454], ["Ge", 0.0065, 0.7586, 0.3453], ["Ge", 0.2469, 0.4989, 0.3448], ["Ge", 0.5003, 0.2535, 0.3414], ["Ge", 0.7513, 0.9998, 0.3394], ["Ge", 0.4946, 0.7461, 0.3416], ["Ge", 0.7572, 0.5067, 0.3412], ["Ge", 0.125, 0.125, 0.3009], ["Ge", 0.375, 0.375, 0.3009], ["Ge", 0.125, 0.625, 0.3009], ["Ge", 0.375, 0.875, 0.3009], ["Ge", 0.625, 0.125, 0.3009], ["Ge", 0.875, 0.375, 0.3009], ["Ge", 0.625, 0.625, 0.3009], ["Ge", 0.875, 0.875, 0.3009], ["Ge", 0.0041, 0.9959, 0.2596], ["Ge", 0.2459, 0.2541, 0.2596], ["Ge", 0.0041, 0.4959, 0.2596], ["Ge", 0.2459, 0.7541, 0.2596], ["Ge", 0.5041, 0.9959, 0.2596], ["Ge", 0.7459, 0.2541, 0.2596], ["Ge", 0.5041, 0.4959, 0.2596], ["Ge", 0.7459, 0.7541, 0.2596], ["Ge", 0.125, 0.375, 0.2154], ["Sn", 0.375, 0.125, 0.2154], ["Ge", 0.125, 0.875, 0.2154], ["Sn", 0.375, 0.625, 0.2154], ["Ge", 0.625, 0.375, 0.2154], ["Sn", 0.875, 0.125, 0.2154], ["Ge", 0.625, 0.875, 0.2154], ["Sn", 0.875, 0.625, 0.2154], ["Ge", 0.0041, 0.2541, 0.1712], ["Ge", 0.2459, 0.9959, 0.1712], ["Ge", 0.0041, 0.7541, 0.1712], ["Ge", 0.2459, 0.4959, 0.1712], ["Ge", 0.5041, 0.2541, 0.1712], ["Ge", 0.7459, 0.9959, 0.1712], ["Ge", 0.5041, 0.7541, 0.1712], ["Ge", 0.7459, 0.4959, 0.1712], ["Ge", 0.125, 0.125, 0.1298], ["Ge", 0.375, 0.375, 0.1298], ["Ge", 0.125, 0.625, 0.1298], ["Ge", 0.375, 0.875, 0.1298], ["Ge", 0.625, 0.125, 0.1298], ["Ge", 0.875, 0.375, 0.1298], ["Ge", 0.625, 0.625, 0.1298], ["Ge", 0.875, 0.875, 0.1298], ["Ge", 0.0022, 0.9977, 0.0856], ["Ge", 0.2511, 0.2445, 0.087], ["Ge", 0.0018, 0.4954, 0.0837], ["Ge", 0.247, 0.753, 0.0887], ["Ge", 0.4983, 0.0056, 0.0877], ["Ge", 0.7522, 0.2505, 0.0907], ["Ge", 0.5074, 0.497, 0.0917], ["Ge", 0.7456, 0.7569, 0.0835], ["Ge", 0.1416, 0.3747, 0.0421], ["Sn", 0.395, 0.1446, 0.0362], ["Ge", 0.1222, 0.8633, 0.0432], ["Sn", 0.3935, 0.6327, 0.0463], ["Ge", 0.6637, 0.4104, 0.0545], ["Sn", 0.9026, 0.1626, 0.0413], ["Ge", 0.6364, 0.9078, 0.0432], ["Sn", 0.8319, 0.5823, 0.035], ["Ge", 0.0444, 0.3039, 0.98], ["Ge", 0.2718, 0.9733, 0.0039], ["Ge", 0.0776, 0.6888, 0.9952], ["Ge", 0.3208, 0.4567, 0.0036], ["Ge", 0.5836, 0.3252, 0.9939], ["Ge", 0.7266, 0.0756, 0.9994], ["Ge", 0.4993, 0.7949, 0.0041], ["Ge", 0.8033, 0.466, 0.9603], ["O", 0.3082, 0.5514, 0.5746], ["O", 0.8592, 0.2815, 0.7858], ["B", 0.5715, 0.2831, 0.8829], ["O", 0.1094, 0.1736, 0.9036], ["O", 0.2513, 0.1967, 0.8089], ["O", 0.4603, 0.8834, 0.4509], ["O", 0.5419, 0.002, 0.7183], ["O", 0.0019, 0.1619, 0.9641], ["O", 0.7729, 0.8105, 0.4655], ["O", 0.0247, 0.8936, 0.8406], ["O", 0.5904, 0.542, 0.7234], ["O", 0.284, 0.5875, 0.5066], ["O", 0.1555, 0.8974, 0.899], ["B", 0.0776, 0.1587, 0.6323], ["B", 0.9535, 0.93, 0.8119], ["O", 0.4121, 0.5355, 0.691], ["O", 0.7305, 0.0705, 0.8874], ["O", 0.2873, 0.8207, 0.4788], ["O", 0.7459, 0.9325, 0.5259], ["O", 0.4576, 0.4541, 0.6094], ["O", 0.2977, 0.2588, 0.8985], ["B", 0.7797, 0.8879, 0.7758], ["O", 0.6224, 0.3379, 0.6054], ["P", 0.1012, 0.9228, 0.6321], ["B", 0.1761, 0.3067, 0.8016], ["O", 0.7987, 0.5183, 0.5707], ["O", 0.1855, 0.0243, 0.7703], ["O", 0.5523, 0.1683, 0.8823], ["B", 0.3906, 0.2947, 0.4698], ["O", 0.2043, 0.9995, 0.9565], ["O", 0.1403, 0.6511, 0.4619], ["P", 0.9417, 0.3436, 0.8099], ["B", 0.1704, 0.6151, 0.4995], ["O", 0.7802, 0.2342, 0.5758], ["O", 0.2324, 0.9364, 0.639], ["B", 0.4465, 0.9255, 0.9024], ["B", 0.6427, 0.0219, 0.6158], ["O", 0.97, 0.4688, 0.7911], ["B", 0.5223, 0.996, 0.6796], ["O", 0.2378, 0.4224, 0.7021], ["B", 0.1487, 0.7797, 0.9153], ["O", 0.1698, 0.3231, 0.759], ["B", 0.3481, 0.5036, 0.6086], ["O", 0.1698, 0.3203, 0.949], ["B", 0.6282, 0.5758, 0.8272], ["B", 0.3541, 0.0264, 0.5412], ["O", 0.2176, 0.8166, 0.8368], ["O", 0.708, 0.9566, 0.593], ["O", 0.2481, 0.063, 0.6954], ["B", 0.8122, 0.0602, 0.9165], ["B", 0.2997, 0.9982, 0.6679], ["O", 0.2377, 0.3949, 0.8217], ["O", 0.2711, 0.5448, 0.9634], ["O", 0.5555, 0.7491, 0.9576], ["O", 0.0091, 0.41, 0.4821], ["O", 0.8389, 0.8991, 0.8103], ["O", 0.0435, 0.6465, 0.6636], ["B", 0.3562, 0.7414, 0.7453], ["O", 0.0857, 0.8588, 0.5924], ["P", 0.776, 0.9347, 0.4803], ["O", 0.9282, 0.4957, 0.6296], ["O", 0.8347, 0.3794, 0.4301], ["B", 0.9841, 0.6725, 0.5272], ["O", 0.0572, 0.0906, 0.7226], ["B", 0.3382, 0.5446, 0.9299], ["O", 0.5538, 0.4756, 0.4829], ["O", 0.347, 0.9903, 0.9049], ["O", 0.924, 0.0847, 0.9049], ["O", 0.6404, 0.2417, 0.4555], ["B", 0.2413, 0.9675, 0.9208], ["O", 0.9233, 0.6642, 0.6029], ["O", 0.7946, 0.4965, 0.9054], ["O", 0.2554, 0.6903, 0.7329], ["O", 0.8872, 0.3772, 0.8533], ["P", 0.7695, 0.4269, 0.8688], ["O", 0.3189, 0.462, 0.9021], ["O", 0.6513, 0.2601, 0.526], ["B", 0.481, 0.1501, 0.5866], ["O", 0.0796, 0.1566, 0.4397], ["O", 0.3703, 0.0166, 0.8036], ["O", 0.2121, 0.7011, 0.8953], ["O", 0.1209, 0.6154, 0.7776], ["O", 0.0599, 0.2889, 0.819], ["B", 0.8739, 0.5519, 0.5983], ["O", 0.7786, 0.7853, 0.7552], ["B", 0.4155, 0.9232, 0.7827], ["B", 0.2461, 0.396, 0.7418], ["O", 0.5479, 0.6093, 0.854], ["B", 0.8265, 0.6812, 0.7642], ["B", 0.7871, 0.9377, 0.5638], ["O", 0.846, 0.3098, 0.5109], ["O", 0.7783, 0.5851, 0.7477], ["O", 0.5533, 0.9689, 0.8951], ["O", 0.7793, 0.0247, 0.9533], ["B", 0.1418, 0.0593, 0.5244], ["B", 0.5034, 0.3512, 0.6039], ["P", 0.2466, 0.0678, 0.8083], ["B", 0.0498, 0.2245, 0.5615], ["O", 0.2774, 0.2586, 0.4755], ["O", 0.4146, 0.9868, 0.6624], ["O", 0.347, 0.8466, 0.7637], ["B", 0.0519, 0.7451, 0.685], ["O", 0.1196, 0.1943, 0.6669], ["O", 0.6125, 0.9948, 0.6525], ["B", 0.6, 0.9652, 0.7524], ["O", 0.0419, 0.04, 0.6289], ["B", 0.3663, 0.3552, 0.8976], ["O", 0.533, 0.92, 0.7815], ["O", 0.6043, 0.1701, 0.9874], ["O", 0.6149, 0.6066, 0.789], ["B", 0.4817, 0.5855, 0.7183], ["O", 0.7272, 0.5109, 0.836], ["B", 0.96, 0.3485, 0.5118], ["O", 0.07, 0.228, 0.6012], ["B", 0.0122, 0.1388, 0.9244], ["B", 0.5898, 0.2574, 0.4907], ["B", 0.3806, 0.8901, 0.4805], ["O", 0.6751, 0.5961, 0.5211], ["O", 0.8945, 0.9917, 0.4764], ["O", 0.437, 0.2557, 0.5925], ["O", 0.6793, 0.0072, 0.4612], ["B", 0.5661, 0.554, 0.5125], ["O", 0.4364, 0.0574, 0.57], ["O", 0.0891, 0.7646, 0.9484], ["O", 0.0624, 0.7423, 0.7244], ["O", 0.6025, 0.6393, 0.4315], ["O", 0.9329, 0.3835, 0.9568], ["O", 0.472, 0.2529, 0.496], ["O", 0.6835, 0.3264, 0.8725], ["O", 0.6042, 0.1353, 0.5999], ["O", 0.8765, 0.6302, 0.5185], ["O", 0.2432, 0.0589, 0.5465], ["O", 0.0467, 0.8548, 0.6664], ["O", 0.4842, 0.3561, 0.8895], ["O", 0.0533, 0.1266, 0.5386], ["B", 0.6129, 0.0692, 0.8893], ["B", 0.1912, 0.2513, 0.9171], ["B", 0.4735, 0.7253, 0.9295], ["O", 0.0243, 0.327, 0.5447], ["B", 0.3285, 0.4425, 0.8032], ["O", 0.7148, 0.9729, 0.7574], ["O", 0.3758, 0.8715, 0.9853], ["B", 0.4347, 0.5866, 0.8424], ["O", 0.3352, 0.4456, 0.7625], ["P", 0.0122, 0.5915, 0.8054], ["B", 0.6753, 0.2412, 0.5937], ["O", 0.4337, 0.8079, 0.904], ["O", 0.4156, 0.3575, 0.4369], ["O", 0.6785, 0.3738, 0.9561], ["O", 0.3999, 0.9661, 0.511], ["O", 0.4292, 0.6175, 0.9257], ["O", 0.4576, 0.6922, 0.7352], ["O", 0.0826, 0.6084, 0.5267], ["B", 0.3108, 0.4871, 0.6799], ["B", 0.1454, 0.6838, 0.7461], ["O", 0.0362, 0.6045, 0.8472], ["O", 0.347, 0.6642, 0.8429], ["O", 0.9828, 0.9958, 0.7785], ["O", 0.8975, 0.9235, 0.576], ["O", 0.422, 0.4861, 0.8224], ["B", 0.9877, 0.8536, 0.5669], ["B", 0.3562, 0.5745, 0.5385], ["B", 0.7651, 0.2706, 0.5362], ["B", 0.072, 0.0368, 0.7585], ["B", 0.6615, 0.5752, 0.7533], ["B", 0.1414, 0.1182, 0.6971], ["O", 0.9926, 0.79, 0.5341], ["O", 0.1282, 0.9927, 0.492], ["O", 0.2791, 0.5016, 0.6406], ["O", 0.4375, 0.3699, 0.9814], ["B", 0.2595, 0.7271, 0.8584], ["O", 0.9216, 0.6783, 0.7882], ["B", 0.7812, 0.5834, 0.5363], ["O", 0.1856, 0.0206, 0.8442], ["B", 0.1426, 0.9036, 0.8518], ["B", 0.9742, 0.6055, 0.6351], ["O", 0.4735, 0.5894, 0.5346]]}, "structure_after_r2scan": {"lattice_angstrom": [[11.592, 0.0, 0.0], [0.0, 11.592, 0.0], [0.0, 0.0, 33.863]], "sites_fractional": [["Ge", 0.0404, 0.0131, 0.4376], ["Ge", 0.2264, 0.233, 0.4283], ["Ge", 0.9767, 0.4462, 0.4295], ["Ge", 0.231, 0.7357, 0.4325], ["Ge", 0.5261, 0.9783, 0.4253], ["Ge", 0.748, 0.2703, 0.4188], ["Ge", 0.5247, 0.4815, 0.4312], ["Ge", 0.7073, 0.7247, 0.4266], ["Ge", 0.1227, 0.3657, 0.3841], ["Sn", 0.3876, 0.1275, 0.3894], ["Ge", 0.1332, 0.876, 0.389], ["Sn", 0.378, 0.611, 0.3936], ["Ge", 0.6276, 0.3837, 0.3775], ["Sn", 0.8757, 0.1046, 0.3929], ["Ge", 0.6287, 0.8611, 0.3783], ["Sn", 0.8869, 0.6269, 0.3942], ["Ge", 0.9961, 0.2414, 0.3433], ["Ge", 0.2544, 0.9975, 0.3438], ["Ge", 0.0052, 0.7579, 0.3447], ["Ge", 0.2452, 0.4971, 0.3437], ["Ge", 0.5034, 0.2554, 0.3405], ["Ge", 0.7489, 0.9947, 0.3414], ["Ge", 0.4917, 0.7421, 0.3421], ["Ge", 0.7579, 0.5085, 0.3417], ["Ge", 0.125, 0.125, 0.3009], ["Ge", 0.375, 0.375, 0.3009], ["Ge", 0.125, 0.625, 0.3009], ["Ge", 0.375, 0.875, 0.3009], ["Ge", 0.625, 0.125, 0.3009], ["Ge", 0.875, 0.375, 0.3009], ["Ge", 0.625, 0.625, 0.3009], ["Ge", 0.875, 0.875, 0.3009], ["Ge", 0.0041, 0.9959, 0.2596], ["Ge", 0.2459, 0.2541, 0.2596], ["Ge", 0.0041, 0.4959, 0.2596], ["Ge", 0.2459, 0.7541, 0.2596], ["Ge", 0.5041, 0.9959, 0.2596], ["Ge", 0.7459, 0.2541, 0.2596], ["Ge", 0.5041, 0.4959, 0.2596], ["Ge", 0.7459, 0.7541, 0.2596], ["Ge", 0.125, 0.375, 0.2154], ["Sn", 0.375, 0.125, 0.2154], ["Ge", 0.125, 0.875, 0.2154], ["Sn", 0.375, 0.625, 0.2154], ["Ge", 0.625, 0.375, 0.2154], ["Sn", 0.875, 0.125, 0.2154], ["Ge", 0.625, 0.875, 0.2154], ["Sn", 0.875, 0.625, 0.2154], ["Ge", 0.0041, 0.2541, 0.1712], ["Ge", 0.2459, 0.9959, 0.1712], ["Ge", 0.0041, 0.7541, 0.1712], ["Ge", 0.2459, 0.4959, 0.1712], ["Ge", 0.5041, 0.2541, 0.1712], ["Ge", 0.7459, 0.9959, 0.1712], ["Ge", 0.5041, 0.7541, 0.1712], ["Ge", 0.7459, 0.4959, 0.1712], ["Ge", 0.125, 0.125, 0.1298], ["Ge", 0.375, 0.375, 0.1298], ["Ge", 0.125, 0.625, 0.1298], ["Ge", 0.375, 0.875, 0.1298], ["Ge", 0.625, 0.125, 0.1298], ["Ge", 0.875, 0.375, 0.1298], ["Ge", 0.625, 0.625, 0.1298], ["Ge", 0.875, 0.875, 0.1298], ["Ge", 0.9997, 0.9986, 0.086], ["Ge", 0.2505, 0.2444, 0.0875], ["Ge", 0.0031, 0.4937, 0.084], ["Ge", 0.2468, 0.7516, 0.0882], ["Ge", 0.4985, 0.0049, 0.0877], ["Ge", 0.7533, 0.2473, 0.0918], ["Ge", 0.5049, 0.4986, 0.0926], ["Ge", 0.7434, 0.757, 0.084], ["Ge", 0.1443, 0.3764, 0.0429], ["Sn", 0.4025, 0.1558, 0.0383], ["Ge", 0.1276, 0.873, 0.0438], ["Sn", 0.3949, 0.6336, 0.0459], ["Ge", 0.6534, 0.3989, 0.0565], ["Sn", 0.9021, 0.1623, 0.042], ["Ge", 0.6383, 0.9064, 0.0438], ["Sn", 0.8183, 0.5666, 0.0397], ["Ge", 0.0397, 0.2939, 0.9853], ["Ge", 0.2765, 0.9848, 0.0065], ["Ge", 0.0413, 0.7217, 0.9963], ["Ge", 0.318, 0.4615, 0.0046], ["Ge", 0.5695, 0.3104, 0.9975], ["Ge", 0.7304, 0.0694, 0.002], ["Ge", 0.4978, 0.7971, 0.0061], ["Ge", 0.797, 0.4528, 0.9657], ["O", 0.2997, 0.5462, 0.5686], ["O", 0.8131, 0.3103, 0.783], ["B", 0.5602, 0.2888, 0.8865], ["O", 0.1039, 0.1765, 0.9045], ["O", 0.2206, 0.2046, 0.8013], ["O", 0.4207, 0.8778, 0.4432], ["O", 0.5637, 0.9783, 0.7051], ["O", 0.0034, 0.1532, 0.9657], ["O", 0.7263, 0.8071, 0.4737], ["O", 0.0085, 0.91, 0.8418], ["O", 0.5719, 0.5438, 0.7193], ["O", 0.2728, 0.5728, 0.5005], ["O", 0.146, 0.9137, 0.8985], ["B", 0.0883, 0.1397, 0.6247], ["B", 0.9374, 0.9314, 0.8115], ["O", 0.391, 0.5529, 0.6885], ["O", 0.7221, 0.0835, 0.8957], ["O", 0.2658, 0.8079, 0.4789], ["O", 0.7054, 0.9329, 0.5325], ["O", 0.4387, 0.4457, 0.6079], ["O", 0.2892, 0.2648, 0.8993], ["B", 0.7536, 0.8826, 0.7804], ["O", 0.6041, 0.3346, 0.5951], ["P", 0.0928, 0.8986, 0.6215], ["B", 0.1399, 0.3108, 0.7934], ["O", 0.7956, 0.4992, 0.5719], ["O", 0.1658, 0.0204, 0.7679], ["O", 0.5411, 0.1755, 0.8915], ["B", 0.3945, 0.2912, 0.4731], ["O", 0.2055, 0.0033, 0.9581], ["O", 0.1279, 0.6397, 0.4568], ["P", 0.9098, 0.3551, 0.8054], ["B", 0.1599, 0.6063, 0.494], ["O", 0.7803, 0.2334, 0.5731], ["O", 0.2245, 0.8921, 0.6302], ["B", 0.4392, 0.9337, 0.9056], ["B", 0.6184, 0.0453, 0.6064], ["O", 0.9518, 0.4786, 0.7885], ["B", 0.5063, 0.9818, 0.6707], ["O", 0.2225, 0.4316, 0.6966], ["B", 0.1384, 0.7962, 0.9151], ["O", 0.142, 0.3297, 0.751], ["B", 0.3352, 0.5029, 0.6037], ["O", 0.1651, 0.3149, 0.9528], ["B", 0.6001, 0.5517, 0.8273], ["B", 0.3253, 0.017, 0.5352], ["O", 0.199, 0.831, 0.8353], ["O", 0.7103, 0.9791, 0.5998], ["O", 0.2265, 0.0114, 0.688], ["B", 0.8113, 0.0585, 0.9211], ["B", 0.2862, 0.9482, 0.6616], ["O", 0.1909, 0.4006, 0.8158], ["O", 0.2627, 0.5509, 0.9651], ["O", 0.5455, 0.7472, 0.9587], ["O", 0.0259, 0.4113, 0.4793], ["O", 0.8226, 0.9012, 0.8121], ["O", 0.0113, 0.6375, 0.6703], ["B", 0.3479, 0.7511, 0.7439], ["O", 0.0674, 0.836, 0.5828], ["P", 0.7289, 0.9356, 0.4852], ["O", 0.91, 0.4822, 0.6341], ["O", 0.8368, 0.3862, 0.4343], ["B", 0.969, 0.6539, 0.5225], ["O", 0.0429, 0.0596, 0.716], ["B", 0.3265, 0.5502, 0.9311], ["O", 0.5752, 0.4506, 0.482], ["O", 0.3407, 0.0001, 0.9044], ["O", 0.9202, 0.0843, 0.9065], ["O", 0.6495, 0.2442, 0.4594], ["B", 0.2362, 0.9797, 0.9215], ["O", 0.9117, 0.6485, 0.6055], ["O", 0.7914, 0.4863, 0.9092], ["O", 0.2475, 0.698, 0.7332], ["O", 0.8719, 0.3833, 0.8509], ["P", 0.7576, 0.429, 0.8714], ["O", 0.3054, 0.4669, 0.9033], ["O", 0.6633, 0.2824, 0.5278], ["B", 0.4586, 0.1504, 0.5746], ["O", 0.099, 0.1548, 0.4395], ["O", 0.3515, 0.0329, 0.799], ["O", 0.194, 0.715, 0.8934], ["O", 0.1003, 0.6254, 0.7724], ["O", 0.0218, 0.2843, 0.8081], ["B", 0.8646, 0.5351, 0.6004], ["O", 0.7219, 0.771, 0.7701], ["B", 0.4012, 0.9436, 0.7772], ["B", 0.2222, 0.4028, 0.7361], ["O", 0.5195, 0.6009, 0.8503], ["B", 0.7903, 0.6762, 0.7686], ["B", 0.7679, 0.943, 0.5661], ["O", 0.8635, 0.3136, 0.5098], ["O", 0.7508, 0.5776, 0.7523], ["O", 0.5488, 0.9754, 0.9025], ["O", 0.7907, 0.0114, 0.9572], ["B", 0.1114, 0.0459, 0.5182], ["B", 0.4871, 0.3468, 0.5961], ["P", 0.2251, 0.0761, 0.8042], ["B", 0.0574, 0.2223, 0.5565], ["O", 0.2859, 0.2465, 0.4782], ["O", 0.4003, 0.9296, 0.664], ["O", 0.3379, 0.8565, 0.7619], ["B", 0.0346, 0.7465, 0.6822], ["O", 0.1181, 0.1649, 0.662], ["O", 0.552, 0.0399, 0.6389], ["B", 0.5959, 0.9637, 0.744], ["O", 0.0523, 0.0228, 0.6179], ["B", 0.3555, 0.3622, 0.8982], ["O", 0.5165, 0.9534, 0.7732], ["O", 0.6132, 0.1604, 0.9852], ["O", 0.5795, 0.5381, 0.788], ["B", 0.4662, 0.5945, 0.7152], ["O", 0.7086, 0.5193, 0.8417], ["B", 0.9782, 0.3524, 0.509], ["O", 0.0891, 0.2158, 0.5957], ["B", 0.0095, 0.1372, 0.926], ["B", 0.5944, 0.2792, 0.4915], ["B", 0.3534, 0.884, 0.476], ["O", 0.6664, 0.5782, 0.526], ["O", 0.8365, 0.9997, 0.4778], ["O", 0.4168, 0.2542, 0.5851], ["O", 0.6186, 0.9969, 0.4695], ["B", 0.5664, 0.5332, 0.5105], ["O", 0.3999, 0.0565, 0.5651], ["O", 0.0883, 0.7818, 0.9498], ["O", 0.063, 0.7663, 0.7201], ["O", 0.5967, 0.6314, 0.4397], ["O", 0.9256, 0.3717, 0.9616], ["O", 0.4797, 0.2593, 0.5003], ["O", 0.6724, 0.3279, 0.8743], ["O", 0.5856, 0.1348, 0.5785], ["O", 0.8723, 0.5889, 0.5155], ["O", 0.2112, 0.0338, 0.5412], ["O", 0.0279, 0.8413, 0.6562], ["O", 0.4733, 0.3648, 0.8887], ["O", 0.0379, 0.1299, 0.5323], ["B", 0.6054, 0.0779, 0.8977], ["B", 0.1845, 0.254, 0.9192], ["B", 0.4623, 0.7302, 0.9307], ["O", 0.0418, 0.3304, 0.5426], ["B", 0.2872, 0.4479, 0.8005], ["O", 0.7083, 0.9645, 0.7554], ["O", 0.3779, 0.8799, 0.9886], ["B", 0.4034, 0.5902, 0.8402], ["O", 0.3054, 0.4513, 0.7601], ["P", 0.9933, 0.6026, 0.8007], ["B", 0.6573, 0.2497, 0.5728], ["O", 0.4229, 0.8171, 0.9067], ["O", 0.4145, 0.3575, 0.441], ["O", 0.6695, 0.3692, 0.9608], ["O", 0.3779, 0.9645, 0.5048], ["O", 0.414, 0.6252, 0.9245], ["O", 0.4493, 0.6989, 0.7349], ["O", 0.0778, 0.6109, 0.5232], ["B", 0.2947, 0.4996, 0.675], ["B", 0.1349, 0.6978, 0.7431], ["O", 0.0169, 0.6215, 0.8422], ["O", 0.3299, 0.6804, 0.8413], ["O", 0.9657, 0.9796, 0.7746], ["O", 0.8814, 0.9164, 0.5728], ["O", 0.3727, 0.4893, 0.8236], ["B", 0.9608, 0.8391, 0.5604], ["B", 0.3467, 0.5607, 0.5316], ["B", 0.7856, 0.2755, 0.5351], ["B", 0.0543, 0.0188, 0.7538], ["B", 0.6351, 0.5518, 0.7532], ["B", 0.1287, 0.0799, 0.6899], ["O", 0.947, 0.7687, 0.5302], ["O", 0.0854, 0.9757, 0.4879], ["O", 0.2663, 0.5171, 0.6359], ["O", 0.4342, 0.3805, 0.9805], ["B", 0.2406, 0.7408, 0.8567], ["O", 0.902, 0.686, 0.7819], ["B", 0.7759, 0.5587, 0.5362], ["O", 0.1727, 0.0345, 0.8423], ["B", 0.1281, 0.9189, 0.8518], ["B", 0.9531, 0.5926, 0.6394], ["O", 0.4639, 0.5684, 0.527]]}, "definitions": "The barrier for holes is the channel's valence edge less the insulator's, and that for electrons is the insulator's conduction edge less the channel's. By our own rule, the glass's valence edge passes over one filled level for every 20 anions, which in oxides usually puts it 0.2 to 0.7 eV under the highest, and with nitrogen can put it further. Its conduction edge passes over up to as many empty levels that are spread over fewer than ten atoms.", "notes_on_the_results": {"caveats": ["The channel has next to no gap in this calculation, and any that the real one has would lower the barrier for electrons."]}, "run_times": ["r²SCAN and HSE06 on the channel's crystal in our DFT code (8 atoms): 55 s on 16 vCPUs (Intel Xeon).", "melt, quench and vibrations of the glass with PET-MAD, 6 runs (130 atoms): 2,866 to 3,003 s each on 4 vCPUs (AMD EPYC).", "r²SCAN relaxation of the glass in our DFT code, with no result: 2,467 s on 16 vCPUs (Intel Xeon).", "r²SCAN relaxation of the glass in our DFT code, 5 runs (130 atoms): 525 to 730 s each on 16 vCPUs (AMD EPYC, Intel Xeon).", "levels of the glass in our DFT code, once with HSE06 and twice with dielectric-dependent PBE0, 5 runs (130 atoms): 299 to 601 s each on 16 vCPUs (AMD EPYC, Intel Xeon).", "melt and quench of the insulator on the channel with PET-MAD, 10 runs (265 atoms): 788 to 1,623 s each on 16 vCPUs (AMD EPYC, Intel Xeon).", "r²SCAN relaxation of the stack in our DFT code, 10 runs (265 atoms): 367 to 984 s each on 16 vCPUs (AMD EPYC, Intel Xeon)."]}